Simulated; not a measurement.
{"material": "amorphous Al₇₃Hf₂₇ oxynitride with 17% N", "nominal_atomic_percent": {"Al": 29.12, "Hf": 10.77, "N": 10.22, "O": 49.89}, "how_its_cells_were_made": "The learned potential PET-MAD-S 1.6 cooled 6 melts of about 98 atoms (starting temperature 3900 to 4400 K) at 86 to 97 K/ps, with its pressure corrected to DFT's, to 45% of their starting temperature, and then to 300 K in a few ps. VASP, in r²SCAN+rVV10 without spin, then relaxed each glass's atoms and volume at 0 K. Springs kept the hot anions from pairing. So fast a quench leaves more disorder than a real glass has, and the composition may really crystallise or unmix.", "cell": "Number 1 of 6. One cell's values scatter about the glass's.", "atoms_in_the_cell": {"Al": 28, "Hf": 11, "N": 10, "O": 49}, "structure": {"method": "A learned potential's quench, last relaxed in r²SCAN+rVV10 by our DFT code.", "cubic_cell_side_angstrom": 10.381, "positions_angstrom": {"Al": [[5.91, 1.69, 0.66], [10.04, 6.15, 4.92], [1.88, 1.67, 4.25], [5.76, 3.1, 7.49], [3.13, 7.16, 4.39], [8.71, 8.13, 5.91], [7.3, 4.97, 5.74], [4.14, 6.13, 6.83], [2.65, 6.1, 0.99], [9.81, 6.27, 8.17], [4.65, 3.91, 1.47], [10.07, 9.45, 8.38], [7.87, 2.34, 6.16], [0.18, 4.09, 0.18], [2.15, 7.5, 8.63], [2.49, 0.92, 8.0], [6.0, 9.28, 0.75], [7.38, 3.82, 0.05], [5.36, 5.28, 9.44], [4.69, 0.96, 5.36], [2.81, 9.33, 0.13], [4.38, 9.09, 7.25], [9.48, 1.26, 3.62], [10.19, 0.62, 6.27], [0.13, 2.64, 8.33], [6.92, 0.18, 8.5], [6.77, 7.6, 8.34], [0.27, 7.86, 0.32]], "Hf": [[4.34, 3.97, 4.98], [7.22, 10.07, 3.43], [7.98, 6.92, 0.96], [6.47, 7.15, 3.79], [0.51, 9.16, 3.14], [8.52, 4.16, 2.91], [9.27, 0.81, 0.49], [2.14, 1.78, 0.91], [1.86, 4.51, 3.18], [3.83, 9.62, 3.01], [1.84, 4.48, 6.84]], "N": [[2.04, 7.54, 0.08], [0.28, 2.21, 10.2], [2.8, 5.58, 5.28], [1.69, 4.51, 1.08], [0.5, 0.55, 4.56], [9.16, 10.27, 2.44], [5.5, 2.52, 5.63], [9.59, 2.24, 6.85], [6.92, 8.36, 2.17], [2.02, 10.21, 1.82]], "O": [[7.4, 8.59, 4.85], [5.39, 10.03, 4.45], [0.95, 0.16, 7.62], [6.14, 9.13, 7.65], [1.93, 2.64, 7.86], [4.15, 2.32, 0.9], [5.86, 0.27, 9.91], [8.28, 7.14, 7.49], [9.22, 9.57, 6.75], [6.36, 3.45, 1.53], [0.5, 7.79, 8.06], [6.82, 1.58, 7.52], [8.54, 10.24, 9.13], [3.96, 4.12, 3.03], [7.32, 5.78, 2.55], [4.26, 4.27, 7.12], [5.7, 5.57, 5.19], [2.25, 3.17, 5.15], [5.74, 3.53, 9.29], [6.03, 0.48, 1.98], [8.1, 1.08, 4.75], [4.29, 9.0, 1.07], [3.83, 0.39, 6.87], [4.59, 7.63, 3.5], [0.11, 5.58, 6.52], [3.46, 1.03, 4.08], [2.42, 6.43, 2.75], [7.26, 4.05, 7.16], [5.41, 6.46, 8.13], [10.17, 7.89, 4.78], [4.02, 7.78, 6.14], [8.27, 6.27, 5.09], [4.29, 5.39, 0.48], [9.23, 2.45, 2.39], [2.67, 5.99, 7.97], [9.47, 6.81, 9.89], [9.92, 7.69, 1.9], [3.34, 8.78, 8.62], [2.76, 0.6, 9.71], [1.54, 2.49, 2.75], [0.17, 9.54, 10.15], [6.98, 5.55, 10.09], [7.91, 3.65, 4.72], [2.35, 8.73, 4.07], [0.08, 4.53, 8.77], [8.94, 4.5, 0.83], [6.87, 8.1, 10.02], [10.27, 4.97, 3.66], [7.69, 2.04, 0.04]]}}, "density": {"method": "The volume that VASP's r²SCAN+rVV10 gave after the learned potential's quench.", "known_error": "It was 4% from the measured density (root mean square) in 45 oxide glasses and dense films.", "g_per_cm3": 5.41}, "thermal_conductivity": {"method": "Calculated by the harmonic theory of Allen and Feldman, in r²SCAN+rVV10 without spin, by our plane-wave PAW DFT code. That relaxed the cell's atoms again at its volume, to 0.003 eV/Å, and found its force constants by perturbation theory, at 500 eV and Γ. They were interpolated to 4×4×4 wavevectors, with the long-ranged forces of the Born charges. A mode's diffusivity sums its couplings to the others by the heat flux, and we gave that sum's delta function a Gaussian's standard deviation of 1.5 meV, which is four spacings of the lower half of the modes. The modes have Bose–Einstein statistics, and the structure is frozen at every temperature. Anharmonicity, the long free paths of sound waves, any electrons' heat and a film's interfaces are left out.", "known_error": "It usually reads low, and it failed its check on films. For about 55 bulk oxide glasses at room temperature, it gave a median 0.8 of the measured value, and 0.65 to 1.1 for eight in ten. About a quarter of those were measured as diffusivities, which we multiplied by our own heat capacities. For 19 oxide and nitride films the median was 0.8 too, but that range was 0.5 to 1.6, and it predicted the changes between one laboratory's films no better than assuming none. In–Zn and In–Ga–Zn oxides read 0.45 to 0.75, and no oxide of Hf or Zr could be checked. Other temperatures are nearly unchecked, and the cold values can be much lower still, as Si₃N₄'s was at 100 K.", "at_300_k_w_per_m_k": 0.973, "along_x_y_and_z_at_300_k_w_per_m_k": [0.987, 1.05, 0.888], "by_temperature_w_per_m_k": {"100 K": 0.374, "150 K": 0.584, "200 K": 0.751, "250 K": 0.878, "300 K": 0.973, "400 K": 1.1, "500 K": 1.17, "600 K": 1.21}}, "dielectric_response": {"method": "Perturbation theory in r²SCAN+rVV10 by our DFT code, on a shifted 2×2×2 mesh, with the ions' part from the harmonic modes at Γ. One soft mode can dominate that part in a cell.", "known_error": "These weren't themselves checked against measurements. In 356 oxide cells both constants were a median 2% above those of a method in VASP, whose static constant erred by about 25% against measured oxides. That one was 1.6 to 1.8 times too high for five of nine films with much La or Zr, and only 0.4 to 0.6 of the four highest measured constants, those of Nb₂O₅, SrTa₂O₆, LaLuO₃ and a bismuth borate.", "electronic_dielectric_constant": 3.66, "static_dielectric_constant": 13.5, "mean_born_charges_e": {"Al": 2.84, "Hf": 4.51, "N": -2.55, "O": -2.11}}, "run_times": ["r²SCAN+rVV10 relaxation, perturbation theory with a field and Allen–Feldman sums in our DFT code (98 atoms): 457 s on 16 vCPUs (AMD EPYC)."]}